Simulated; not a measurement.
{"material": "amorphous In₈Se₅₆S₃₆", "family": "infrared chalcogenide glasses", "design": {"base": "Se", "second": "S", "second_percent": 36, "third": "In", "third_percent": 8, "fourth": null, "fourth_percent": 0}, "nominal_atomic_percent": {"In": 8.0, "S": 36.0, "Se": 56.0}, "method": "One cell of this glass, which learned potentials quenched from the melt and DFT then relaxed. One cell's values scatter about the glass's. The melts were cooled under a load, which was chosen to bring six trial glasses near their measured densities. So fast a quench leaves more disorder than a real glass has, and the composition may really crystallise or unmix. VASP then calculated the cells in r²SCAN+rVV10 at one k-point, without spin. A cell counts as relaxed if no force is over 0.15 eV/Å. A learned potential proposes how the ions follow a strain or a field, and directions in which it slides are pinned. That can leave one cell's modulus a fifth too high. The moduli are Voigt's averages, an upper bound. Neighbours are counted within 0.4 Å of the sum of their covalent radii but not across four-membered rings, and their means are over the atoms. The mean bond length averages each kind of bond's median. The formation energy is from the elements' crystals and molecules, whose runs had their own cutoff and k-meshes, with no correction. The electrons' responses are plain r²SCAN's. The spectrum is of independent electrons on a finer mesh, with the empty bands raised by HSE06's shift. Tauc's line is fitted where α is 100,000 to 400,000 per cm. The index is at 1550 nm, from that spectrum alone. The index leaves out the defects' absorption, below the Tauc gap or under 0.25 eV in r²SCAN. A nearly gapless cell's index can be a fifth from the others'.", "check_against_measurements": {"summary": "Against measurements on chalcogenide films and glasses, this method's mean error, and its root-mean-square error in a change, were: density 3% low and 4% (32 cases, and 1 with no value); Young's modulus 14% low and 20% (32 cases); index 7% high and 11% (18 cases); dielectric constant κ 4% high and 24% (8 cases, and 2 with no value); Tauc gap 22% low and 29% (27 cases). Over amorphous materials of all sorts, they were 1% high and 2% for 50 bond lengths, and 1% high and 13% for 53 coordination numbers. Between like materials the Tauc gap did no better than predicting no change. There were too few cases to judge dielectric constant κ. No formation energy or thermal conductivity was compared.", "properties": {"density": {"bar": "met", "least_change_taken_as_resolved": "10%"}, "Young's modulus": {"bar": "missed, with an error in a change of 20%, against a bar of 13% and 44% for predicting no change", "least_change_taken_as_resolved": "22%"}, "refractive index": {"bar": "missed, with an error in a change of 11%, against a bar of 3.5% and 22% for predicting no change", "least_change_taken_as_resolved": "13%"}, "mean bond length": {"bar": "missed, with an error in a change of 2.7% among films, against a bar of 2% and 22% for predicting no change", "least_change_taken_as_resolved": "4%"}, "mean coordination number": {"bar": "missed, with an error in a change of 13% (15% among films), against a bar of 10% and 69% for predicting no change", "least_change_taken_as_resolved": "17%"}}, "failed": {"Tauc gap, between like materials": "an error in a change of 29%, against a bar of 9% and 24% for predicting no change"}}, "atoms_in_the_cell": {"In": 8, "S": 36, "Se": 56}, "density_g_per_cm3": 3.687, "mean_coordination": 2.26, "mean_bond_length_angstrom": 2.354, "formation_energy_ev_per_atom": -0.005, "refractive_index": 2.482, "tauc_gap_ev": 1.559, "hse06_gap_between_levels_at_gamma_ev": 0.27, "failures": ["It gave no response to a field. Its gap in r²SCAN is under 0.25 eV, which is too narrow for a finite field.", "It gave no elastic constants. They came out unstable, which this method's noise can cause."], "structure_from_the_learned_potential": {"cubic_cell_side_angstrom": 14.225, "positions_angstrom": {"In": [[11.566, 7.038, 5.794], [12.214, 10.324, 3.818], [12.553, 12.301, 7.363], [1.68, 6.588, 8.157], [0.962, 11.08, 10.142], [12.722, 8.463, 8.847], [1.224, 9.587, 5.784], [4.21, 9.581, 7.883]], "S": [[4.944, 2.976, 1.537], [8.407, 10.704, 13.725], [11.799, 0.385, 4.156], [9.402, 4.147, 11.605], [0.028, 8.81, 3.33], [5.977, 7.307, 13.099], [7.713, 10.671, 11.83], [12.681, 10.83, 9.421], [1.754, 4.215, 3.061], [8.822, 0.513, 13.997], [4.993, 0.443, 8.728], [3.196, 5.939, 11.628], [11.622, 7.46, 1.868], [13.144, 4.55, 12.793], [1.7, 12.334, 1.802], [12.797, 3.516, 0.387], [6.461, 5.549, 12.219], [9.656, 12.546, 2.342], [11.653, 3.102, 8.898], [12.523, 2.045, 10.411], [3.314, 13.5, 2.012], [13.382, 0.229, 0.406], [2.069, 10.888, 7.941], [8.867, 9.171, 9.048], [7.096, 3.173, 9.034], [2.331, 5.733, 4.296], [9.353, 3.996, 13.635], [3.751, 1.85, 0.108], [1.455, 5.18, 1.216], [4.736, 2.038, 3.261], [3.912, 13.111, 5.942], [2.991, 7.834, 6.468], [4.265, 9.488, 0.543], [2.983, 10.401, 4.049], [4.992, 13.293, 13.005], [13.841, 7.712, 6.743]], "Se": [[9.172, 4.303, 6.23], [10.704, 0.844, 6.075], [13.222, 6.859, 3.28], [4.27, 2.49, 12.333], [0.3, 7.318, 10.344], [8.009, 14.192, 10.386], [13.432, 1.78, 3.8], [5.244, 8.045, 9.769], [3.259, 8.174, 1.867], [1.166, 13.545, 10.839], [13.537, 0.417, 7.786], [2.16, 2.317, 5.687], [5.699, 0.16, 5.939], [12.722, 7.922, 0.006], [7.123, 7.535, 0.76], [5.222, 12.838, 0.885], [10.765, 6.729, 8.688], [8.705, 6.769, 3.68], [10.249, 13.748, 10.772], [4.532, 11.329, 11.999], [9.063, 8.651, 0.014], [1.157, 0.595, 4.424], [3.373, 6.025, 0.664], [7.807, 2.441, 14.138], [6.876, 8.099, 4.371], [7.88, 4.796, 2.793], [1.31, 4.024, 8.47], [0.237, 3.464, 6.471], [7.899, 10.439, 7.484], [8.194, 3.097, 4.566], [10.432, 9.26, 5.346], [4.606, 5.467, 4.184], [4.102, 6.031, 9.522], [11.441, 11.426, 1.61], [9.597, 10.549, 10.578], [6.078, 11.336, 8.6], [8.122, 1.405, 8.464], [11.802, 6.246, 12.846], [8.315, 6.027, 11.076], [11.374, 4.514, 5.391], [1.448, 9.017, 11.653], [0.649, 12.999, 14.101], [6.591, 7.559, 6.582], [4.819, 2.52, 8.951], [6.292, 0.376, 3.605], [2.809, 10.677, 13.396], [1.458, 0.132, 8.648], [11.077, 1.422, 11.945], [5.47, 5.323, 6.289], [12.546, 5.134, 9.036], [2.435, 3.942, 11.742], [4.624, 11.056, 5.306], [13.914, 11.688, 5.247], [9.913, 0.404, 1.774], [0.32, 2.216, 0.369], [10.11, 12.893, 6.674]]}}, "structure_relaxed_by_dft": {"cubic_cell_side_angstrom": 14.302, "positions_angstrom": {"In": [[11.647, 7.099, 5.747], [12.283, 10.508, 3.904], [12.538, 12.348, 7.475], [1.683, 6.706, 8.188], [0.975, 11.112, 10.186], [12.743, 8.495, 8.866], [1.272, 9.758, 5.856], [4.304, 9.691, 7.896]], "S": [[4.999, 3.154, 1.64], [8.588, 10.558, 13.96], [11.835, 0.493, 4.161], [9.432, 4.056, 11.628], [0.012, 9.021, 3.295], [6.014, 7.239, 13.12], [7.838, 10.75, 12.088], [12.744, 10.874, 9.518], [1.799, 4.353, 3.133], [8.798, 0.52, 14.082], [4.69, 0.477, 8.946], [3.073, 6.009, 11.731], [11.696, 7.592, 1.833], [13.268, 4.469, 12.972], [1.646, 12.262, 1.698], [13.035, 3.538, 0.585], [6.456, 5.502, 12.176], [9.623, 12.763, 2.459], [11.694, 3.038, 8.89], [12.644, 2.078, 10.41], [3.163, 13.58, 1.74], [13.351, 0.089, 0.648], [2.163, 11.078, 7.99], [8.862, 9.176, 9.28], [7.213, 2.949, 8.939], [2.368, 5.855, 4.374], [9.402, 3.957, 13.665], [3.76, 2.115, 0.24], [1.527, 5.266, 1.267], [4.769, 2.079, 3.276], [4.157, 13.186, 5.928], [3.027, 7.965, 6.502], [4.33, 9.589, 0.516], [2.977, 10.561, 4.056], [4.85, 13.439, 12.847], [13.939, 7.814, 6.746]], "Se": [[9.345, 4.334, 6.218], [10.721, 0.805, 6.085], [13.329, 7.042, 3.233], [4.37, 2.626, 12.522], [0.214, 7.307, 10.385], [8.154, 14.159, 10.521], [13.487, 1.916, 3.926], [5.208, 8.201, 9.909], [3.344, 8.212, 1.793], [0.983, 13.597, 10.964], [13.651, 0.407, 7.662], [2.16, 2.041, 6.019], [6.02, 0.034, 5.696], [12.723, 7.886, 14.195], [7.181, 7.36, 0.706], [5.081, 12.979, 0.651], [10.813, 6.721, 8.622], [8.745, 6.855, 3.751], [10.412, 13.801, 10.914], [4.476, 11.417, 11.881], [9.13, 8.43, 14.248], [1.238, 0.816, 4.193], [3.454, 6.049, 0.656], [7.82, 2.461, 14.194], [6.9, 8.18, 4.48], [7.957, 4.887, 2.83], [1.445, 4.085, 8.45], [0.337, 3.49, 6.465], [8.047, 10.468, 7.655], [8.228, 3.192, 4.604], [10.539, 9.38, 5.453], [4.659, 5.528, 4.314], [4.048, 6.195, 9.661], [11.333, 11.527, 1.709], [9.664, 10.555, 10.775], [6.177, 11.473, 8.591], [8.044, 1.041, 8.448], [11.825, 6.078, 12.948], [8.334, 5.93, 11.043], [11.497, 4.584, 5.215], [1.413, 9.012, 11.686], [0.387, 12.872, 14.199], [6.631, 7.663, 6.699], [4.901, 2.512, 9.235], [6.333, 0.364, 3.424], [2.867, 10.723, 13.39], [1.365, 0.149, 8.781], [11.252, 1.436, 11.993], [5.5, 5.403, 6.409], [12.588, 5.069, 8.883], [2.508, 3.932, 11.782], [4.707, 11.098, 5.236], [14.0, 11.86, 5.366], [9.928, 0.495, 1.771], [0.287, 2.029, 0.471], [10.123, 12.917, 6.699]]}}, "run_times": ["melt and quench on a learned NEP in LAMMPS, and an anneal on PET-MAD-S 1.6, 6 runs (100 atoms): 1,178 to 1,317 s each on 4 vCPUs (AMD EPYC).", "r²SCAN+rVV10 relaxation in VASP, 6 runs (100 atoms): 886 to 3,330 s each on 16 vCPUs (AMD EPYC, Intel Xeon).", "a step, with no result, 4 runs: 82 to 222 s each on 16 vCPUs (AMD EPYC, Intel Xeon).", "r²SCAN+rVV10 elastic constants in VASP, with no result: 1,812 s on 16 vCPUs (AMD EPYC).", "HSE06 levels in VASP, 4 runs (100 atoms): 224 to 1,742 s each on 16 vCPUs (AMD EPYC, Intel Xeon).", "r²SCAN optical spectrum in VASP, 4 runs (100 atoms): 678 to 1,029 s each on 16 vCPUs (AMD EPYC, Intel Xeon).", "r²SCAN+rVV10 elastic constants in VASP, 5 runs (100 atoms): 951 to 2,266 s each on 16 vCPUs (AMD EPYC, Intel Xeon)."]}